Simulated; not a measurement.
{"formula": "K2CoTe3O12", "space_group": "R-3m", "property": "electric field gradients and quadrupole couplings", "method": {"name": "r²SCAN", "program": "dft", "known_error": "In our tests on 74 crystals, none a known magnet or with a U, 83 quadrupole couplings lay typically 10% from the measured ones, but small ones can be far off, and in four salts with nearly degenerate d orbitals Fe's Mössbauer splittings were mostly 1.6 to 3 times too large."}, "notes": ["The gradients are for atoms at rest. Vzz is the tensor's principal value of largest size. A coupling is the size of eQVzz/h, for the isotope's tabulated quadrupole moment Q (Stone, IAEA, INDC(NDS)-0833, 2021). A site's number counts its element's sites in the structure's order.", "Spin–orbit coupling is left out, which can move the gradients at and beside Te. In our tests it moved some heavy elements' by next to nothing, and Bi's in Bi₂Se₃ by over half.", "The remaining notes are on the crystal's structure and ground state.", "r²SCAN can choose the wrong magnetic order, or give one to a crystal that really has none."], "caution": "The crystal's structure or ground state is in some doubt; see the notes after the results.", "values": {"sites": {"K": {"Vzz_1e21_V_per_m2": 0.45, "asymmetry": 0.23, "isotope": "39K", "quadrupole_coupling_size_MHz": 0.653, "highest_NQR_line_MHz": 0.329}, "Co": {"Vzz_1e21_V_per_m2": -11.5, "asymmetry": 0.11, "Vzz_axis": "at 82° to its shortest bond (to O)", "isotope": "59Co", "quadrupole_coupling_size_MHz": 117, "highest_NQR_line_MHz": 25.0}, "Te": {"Vzz_1e21_V_per_m2": -19.5, "asymmetry": 0.11}, "O1": {"Vzz_1e21_V_per_m2": 14.7, "asymmetry": 0.71, "isotope": "17O", "quadrupole_coupling_size_MHz": 9.11, "highest_NQR_line_MHz": 2.53}, "O2": {"Vzz_1e21_V_per_m2": 13.6, "asymmetry": 0.6, "isotope": "17O", "quadrupole_coupling_size_MHz": 8.39, "highest_NQR_line_MHz": 2.37}}}, "structure": {"cell": {"a": 7.127, "c": 16.758}, "sites": [["K", "6c", 0, 0, 0.3663], ["Co", "3a", 0, 0, 0], ["Te", "9d", 0.5, 0, 0.5], ["O", "18h", 0.1282, 0.8718, 0.9418], ["O", "18h", 0.1319, 0.8681, 0.1964]], "relaxed_in": "r²SCAN", "starting_structure": "a guess, made by putting other elements into another crystal's structure, and relaxing or resizing it with learned potentials"}, "ground_state": {"method": "r²SCAN", "program": "dft", "energy_above_hull_meV_per_atom": 0, "magnetic_order": "antiferromagnetic"}, "notes_on_the_results": {"notes": ["By Löwdin's projections, Co's d orbitals hold 7.04 electrons, and dxy + dx²−y² − (dxz + dyz)/2 − dz² is −0.42, with z along the axis of Vzz. These counts move charge from anions to cations, so they compare only between sites with like neighbours, and to about 0.03 electron. A positive imbalance makes Vzz more positive, but uneven p orbitals, which aren't counted, often outweigh it.", "The gradients are those of the magnetic state, whose order, uneven filling of the orbitals or slight distortion can give a site a gradient or an asymmetry that the structure's symmetry forbids. Where it makes a site's atoms differ, the largest is given. Vzz runs from −19.5 to −15.4 at Te and from +13.6 to +14.7 at O1. An NQR line leaves out the hyperfine field of that order, which would split it.", "The remaining notes are on the crystal's structure and ground state.", "In its magnetic order, a distortion strains the crystal by up to 0.4% and shifts atoms by up to 0.04 Å, which is averaged out in the structure that is given.", "Without a U, the gap in r²SCAN of a compound with moments on an open d shell can be several times too narrow."]}, "run_times": {"this_property": ["r²SCAN single point with electric field gradients (36 atoms, 96 k-points, spin-polarised): 2.8 min on 4 vCPUs (Intel Xeon).", "r²SCAN single point (36 atoms, 96 k-points, spin-polarised): 4.6 min on 4 vCPUs (Intel Xeon).", "Together these used 30 vCPU-minutes."]}}